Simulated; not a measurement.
{"formula": "C11H11NO5Zn", "space_group": "P-1", "property": "surface energy and band edges", "of": {"face": "(1 0 -2)", "termination": "H (out of COH2), with CH2 (out of C5H3) at 0.76 Å, half a plane of H at 1.26 Å, O (out of O2H) at 1.39 Å, half a plane of H at 1.59 Å, OH (out of O2H) at 1.71 Å, half a plane of H at 1.89 Å, N at 2.09 Å, C4H (out of C5H3) at 2.38 Å, C at 2.64 Å, ZnCH at 2.76 Å, O at 2.90 Å, 3 C at 3.06 Å, COH (out of COH2) at 3.23 Å and H at 3.34 Å beneath it as cut"}, "method": {"name": "r²SCAN+rVV10 on a slab, with HSE06 for the band edges that are marked so", "program": "dft", "known_error": "In our tests on ten faces, ionisation energies were on average 0.4 eV off in HSE06 and 0.8 in r²SCAN, and up to 1.1 and 1.7 too low (MgO), and seven faces' affinities 0.3 and 0.4 eV off on average, and up to 0.9 and 1.2; the surface energy is untested."}, "notes": ["Layers, chains or molecules can stay where the learned potential left them, with forces under the limit, so the outer atoms' moves are unsure.", "The cut isn't flat, but goes round some atoms.", "The cut breaks 2.8 Zn–O (2.03 to 2.05 Å) bonds per nm², for the two new faces together.", "The slab is bare and stoichiometric. A learned potential (PET-OMat) chose its cut and starting positions, from which r²SCAN+rVV10 relaxed it, with its middle held. A reconstruction may have been missed.", "The remaining notes are on the crystal's structure and ground state.", "The gap in r²SCAN+rVV10 is typically 20 to 30% too narrow, by our tests."], "caution": "Some of these results are doubtful; see the notes after them.", "structure": {"cell": {"a": 8.031, "b": 8.728, "c": 8.646, "alpha": 102.59, "beta": 99.77, "gamma": 98.69}, "sites": [["N", "2i", 0.1631, 0.4678, 0.1438], ["H", "2i", -0.009, 0.702, 0.7775], ["H", "2i", 0.0195, 0.5491, 0.3056], ["H", "2i", 0.0371, 0.2344, 0.0192], ["H", "2i", 0.2068, 0.2479, 0.1841], ["H", "2i", 0.2106, 0.9639, 0.067], ["H", "2i", 0.2364, 0.5493, 0.5988], ["H", "2i", 0.2458, 0.4207, 0.9248], ["H", "2i", 0.3171, 0.6219, 0.0484], ["H", "2i", 0.4105, 0.4628, 0.1019], ["H", "2i", 0.4692, -0.017, 0.2759], ["H", "2i", 0.4518, 0.7761, 0.5852], ["Zn", "2i", 0.0765, 0.8977, 0.3902], ["C", "2i", 0.0995, 0.3022, 0.1421], ["C", "2i", 0.1142, 0.5865, 0.237], ["C", "2i", 0.2006, 0.9731, 0.752], ["C", "2i", 0.2439, 0.2323, 0.5063], ["C", "2i", 0.2919, 0.4958, 0.0484], ["C", "2i", 0.3371, 0.9798, 0.0379], ["C", "2i", 0.3523, 0.5278, 0.5564], ["C", "2i", 0.3544, 0.9874, 0.8818], ["C", "2i", 0.3776, 0.3714, 0.5066], ["C", "2i", 0.4825, -0.0086, 0.1554], ["C", "2i", 0.4737, 0.6556, 0.5494], ["O", "2i", 0.0811, 0.0433, 0.7889], ["O", "2i", 0.1326, 0.259, 0.591], ["O", "2i", 0.1673, 0.7316, 0.2476], ["O", "2i", 0.2023, 0.8914, 0.6126], ["O", "2i", 0.2506, 0.0984, 0.4189]], "relaxed_in": "r²SCAN+rVV10", "starting_structure": "a measured one from the Crystallography Open Database", "slab": {"atoms": 290, "thickness_A": 20.0, "surface_cell": {"a": 8.73, "b": 16.93, "gamma": 74.9}}}, "values": {"surface_energy_J_per_m2": 0.22, "ionisation_energy_eV": 5.97, "electron_affinity_eV": 2.58, "ionisation_energy_hse06_eV": 6.67, "electron_affinity_hse06_eV": 2.2, "gap_at_face_eV": 3.39, "tensile_surface_stress_averaged_over_directions_N_per_m": 0.0, "outer_atoms_move_out_from_slab_middle_A": {"H": 0.04}}, "ground_state": {"method": "r²SCAN+rVV10", "program": "dft", "energy_above_hull_meV_per_atom": 162, "magnetic_order": "none"}, "notes_on_the_results": {"notes": ["Relaxing moves O atoms by up to 1.8 Å, so the values are of a face that has rearranged, and may no longer end as it was cut.", "The remaining notes are on the crystal's structure and ground state.", "Its volume ends 5% smaller than in the measured structure from which it began. The calculation leaves out thermal and zero-point expansion."]}, "run_times": {"this_property": ["The learned potential PET-OMat, first guess at the structure, which DFT may not use (58 atoms): 16 s on 4 vCPUs (Intel Xeon).", "The learned potential PET-OMat, screening and relaxations of candidate slabs, 5 runs: from 8 s (at most 128 atoms) to 18 min (at most 200 atoms, 7 faces) on 16 vCPUs (AMD EPYC), summing to 48 min.", "r²SCAN+rVV10 relaxation in a fixed cell, 5 runs (cell with vacuum): from 72 s (116 atoms, 4 k-points, 14 steps) to 5.2 min (290 atoms, 4 k-points, 14 steps) on 16 vCPUs (Intel Xeon), summing to 14 min.", "r²SCAN+rVV10 single point, 10 runs: from 14 s (58 atoms, 36 k-points) to 4.5 min (290 atoms, 6 k-points, cell with vacuum) on 16 vCPUs (Intel Xeon), summing to 11 min.", "r²SCAN+rVV10 single point with band energies, 3 runs: from 9 s (58 atoms, 18 k-points, bands at 1 k-point) to 6.5 min (290 atoms, 6 k-points, bands at 17 k-points, cell with vacuum) on 16 vCPUs (Intel Xeon), summing to 9.0 min.", "HSE06 single point with band energies (58 atoms, 18 k-points, bands at 2 k-points): 35 s on 32 vCPUs (Intel Xeon).", "HSE06 single point, 2 runs (174 atoms, cell with vacuum): 4.1 min (2 k-points) and 5.1 min (4 k-points) on 16 vCPUs (Intel Xeon).", "Together these used 25 vCPU-hours.", "These runs were for 3 cuts of its faces together."]}}